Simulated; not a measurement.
{"formula": "SrGa2I6", "space_group": "R3", "property": "relaxed structure and formation energy", "method": {"name": "r²SCAN+rVV10", "program": "our DFT code", "known_error": "On layered crystals in our tests, it missed measured formation enthalpies by 0.08 eV per atom and volumes by 1.9% on average. Its competing phases and elements may have used any of our builds. Put on one zero, their energies agreed within 0.13 meV per atom in nine of ten, but about one magnetic run in fifty ended in another state."}, "notes": ["The values with spin–orbit coupling rest on a further run, with no atom moved. All the others leave it out. In our tests on six compounds, our DFT code and VASP differed by 0.01 eV per atom on average in the coupling's effect on the formation energy.", "The hull is built from a list of measured and predicted phases of these elements, in the same method. Most of those were relaxed by a learned potential and then loosely by DFT, which in a few left the potential's cell as it was.", "A label such as Ga1 counts that element's sites, in the structure's order.", "Our list of phases has no other structure of this formula, so none was compared.", "The gap of a halide in r²SCAN+rVV10 is typically 25 to 35% too narrow, by our tests."], "values": {"formation_energy_eV_per_atom": -1.002, "energy_above_hull_meV_per_atom": 0, "cohesive_energy_eV_per_atom": 2.86, "band_gap_eV": 2.86, "gap_is_direct": false, "least_direct_gap_eV": 2.97, "density_g_per_cm3": 4.4, "volume_Å3_per_atom": 41.44, "magnetic_order": "none", "formation_energy_with_spin_orbit_eV_per_atom": -0.987, "band_gap_with_spin_orbit_eV": 2.78, "least_direct_gap_with_spin_orbit_eV": 2.87, "dimensions_of_bonding": 2, "is_polar": true, "nearest_neighbours_Å": {"Ga–Ga": 2.39, "Ga–I": 2.61, "Sr–I": 3.31}, "neighbours": {"Sr": "6 I at 3.31 Å [SrI₆ octahedron, angles 82 to 98°]", "Ga1": "1 Ga at 2.39 Å and 3 I at 2.61 Å [GaI₃, with angles of 108°]", "Ga2": "1 Ga at 2.39 Å and 3 I at 2.61 Å [GaI₃, with angles of 108°]", "I1": "1 Ga at 2.61 Å and 1 Sr at 3.31 Å", "I2": "1 Ga at 2.61 Å and 1 Sr at 3.31 Å"}, "lowest_mixture_of_other_formulas": [{"formula": "GaI2", "space_group": "C2/m", "share_of_atoms": 0.667, "formation_energy_eV_per_atom": -0.499, "structure_is_by_analogy": true}, {"formula": "SrI2", "space_group": "Pnma", "share_of_atoms": 0.333, "formation_energy_eV_per_atom": -1.944, "structure_is_from": "the Materials Project"}], "energy_above_that_mixture_meV_per_atom": -21}, "structure": {"cell": {"a": 7.452, "c": 23.269}, "sites": [["Sr", "3a", 0, 0, 0], ["Ga", "3a", 0, 0, 0.2811], ["Ga", "3a", 0, 0, 0.384], ["I", "9b", 0.003, 0.3426, 0.091], ["I", "9b", 0.0051, 0.6652, 0.9077]], "relaxed_in": "r²SCAN+rVV10", "before_relaxation": {"source": "a calculated one from the Open Quantum Materials Database", "space_group": "R3", "cell": {"a": 7.825, "c": 25.792}, "sites": [["Sr", "3a", 0, 0, 0], ["Ga", "3a", 0, 0, 0.2857], ["Ga", "3a", 0, 0, 0.3801], ["I", "9b", 0.0347, 0.3395, 0.0848], ["I", "9b", 0.0363, 0.6983, 0.9145]]}}, "notes_on_the_results": {"notes": ["DFT reaches this structure both by itself and after a learned potential has taken the relaxation's first steps. No distortion of lower symmetry was looked for, except any that an order of spins or orbitals brings, so the crystal may be unstable against one.", "Through its 6 I, Sr shares corners with 6 Ga. Through its 3 I, each Ga shares corners with 3 Sr.", "The strongest bonds, judged by their lengths, form layers, and the shortest contact between those is I–I at 4.27 Å.", "The formation energy is relative to fcc Sr (ferromagnetic in r²SCAN+rVV10, unlike the real metal; the moments lower that metal by about 8 meV per Sr atom), α-Ga and solid I₂.", "The GaI₂ in the mixture lies 15 meV per atom below a measured form, which is in space group R3c (COD 1537330).", "No moments survive from a start with parallel spins.", "The band gap is indirect, from the zone-boundary point k = (0, 0.5, 1) to a point near k = (0.67, −0.33, 0.32). At their nearest, the two edges' k-points lie 0.29 Å⁻¹ apart. The least direct gap lies at a point near k = (0.22, 0.39, 0.93). Here k is in the reciprocal axes of the conventional cell."]}, "run_times": {"relaxation_and_ground_state": ["The learned potential PET-MAD, first guess at the structure, which DFT may not use (9 atoms): 12 s on 4 vCPUs (AMD EPYC).", "Our DFT code, r²SCAN+rVV10 single point, 3 runs (9 atoms, 25 k-points): from 10 s to 44 s (spin-polarised) on 4 vCPUs (Intel Xeon), summing to 88 s.", "Our DFT code, r²SCAN+rVV10 relaxation, 3 runs (9 atoms): from 15 s (25 k-points, 2 steps) to 28 s (25 k-points, 6 steps) on 4 vCPUs (Intel Xeon), summing to 67 s.", "Our DFT code, r²SCAN+rVV10 relaxation (9 atoms, 100 k-points, 2 steps): 7 s on 16 vCPUs (AMD EPYC).", "Our DFT code, r²SCAN+rVV10 single point with band energies, 2 runs (9 atoms, 25 k-points): 14 s (bands at 53 k-points) and 16 s (bands at 52 k-points) on 16 vCPUs (Intel Xeon).", "Our DFT code, r²SCAN+rVV10 single point with band energies (9 atoms, 25 k-points, bands at 30 k-points): 32 s on 4 vCPUs (Intel Xeon).", "Our DFT code, r²SCAN+rVV10+SOC single point with band energies (9 atoms, 25 k-points, bands at 12 k-points): 17 s on 16 vCPUs (Intel Xeon).", "Together these used 28 vCPU-minutes."]}}